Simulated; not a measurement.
{"formula": "SrV2O6", "space_group": "C2/m", "property": "point defect", "of": {"defect": "Cr on V's site"}, "method": {"name": "r²SCAN supercell at one k-point, searched from several starting structures in PBEsol, relaxed in VASP, given its energies by single points in our DFT code, corrected for its size, and set against HSE06's band edges", "program": "VASP 6.6.1 for the supercells' structures, with our DFT code for their energies, our DFT code for the band edges and the permittivity, and pydefect 0.10.1 for the correction", "known_error": "Twenty-nine levels of Ti to Cu, nearly all in tetrahedral semiconductors, were 0.2 eV from measured ones on average, but both in gaps of over 3.5 eV were 0.8 too high; formation energies were 0.5 eV off for Schottky and Frenkel pairs, nearly all in halides, and a like calculation of neutral oxygen vacancies was 0.8 eV off. All those tests but the oxygen vacancies' had VASP's energies for the supercells, and not our DFT code's. The cells weren't relaxed again in our DFT code, which would usually change the energies only slightly. A capture's relaxation and emission peak are more sensitive to that."}, "notes": ["Charges from +1 to −1 were calculated, in a supercell of 72 atoms whose images lie 9.8 Å apart. There, at one mean-value k-point, away from Γ, VASP relaxed 16 defect structures with PBEsol, and then, with r²SCAN, the best at each charge that the defect held. A relaxation stops, often at its first step in the second functional, once it is predicted to gain under 4 meV more in the first or 8 meV in the second, and that gain is counted. One that runs out of steps may have up to 50 meV left. The size correction (after Kumagai and Oba) uses a static permittivity of 9 to 32 by axis.", "Where Cr has a partly filled d or f shell, its levels are less sure, since r²SCAN misplaces such a shell.", "Only the nearest neighbours are listed, so longer bonds may be left out. In such a compound of V, HSE06's gap may be too wide as well as too narrow, and the levels' depths err with it. The edges' error also passes into the formation energies of charged states, and of those with a shallow or localised carrier.", "The remaining notes are on the crystal's structure and ground state.", "In our tests on thirteen oxides of pentavalent V, the gap in r²SCAN was from 13% narrower than the measured one to 30% wider, and more often wider."], "caution": "Some of these results are doubtful; see the notes after them.", "structure": {"cell": {"a": 9.298, "b": 3.635, "c": 7.397, "beta": 109.35}, "sites": [["Sr", "2a", 0, 0, 0], ["V", "4i", 0.1858, 0, 0.6307], ["O", "4i", 0.0244, 0, 0.6794], ["O", "4i", 0.3019, 0, 0.4355], ["O", "4i", 0.3184, 0, 0.8488]], "relaxed_in": "r²SCAN", "starting_structure": "a calculated one from the Alexandria database"}, "values": {"host_band_gap_eV": 4.0, "stable_charges": [1, 0, -1], "transition_levels": [{"charges": "+1/0", "above_valence_band_eV": 2.02, "below_conduction_band_eV": 1.97}, {"charges": "0/-1", "above_valence_band_eV": 2.88, "below_conduction_band_eV": 1.12}], "formation_energy_with_fermi_level_at_valence_band_top_eV": {"+1": -0.53, "0": 1.5, "-1": 4.38}, "formation_energy_with_fermi_level_in_mid_gap_eV": 1.47, "growth_for_these_energies": {"favours_the_defect": "most", "chemical_potentials_from_elements_at_0_K_eV": {"Cr": -4.88, "V": -5.92}, "in_equilibrium_with": ["the phases into which the crystal would decompose, in its place", "O₂ gas at 1000 K and 1 bar", "solid V₂O₅ from our own calculations", "solid Cr₂V₄O₁₃ from the Materials Project"]}, "unpaired_electrons": {"+1": 0, "0": 1, "-1": 2}, "capture_of_a_carrier": {"charge_before": 0, "captures": "hole", "zero_phonon_line_eV": 2.02, "relaxation_energy_eV": 0.95, "mean_phonon_energy_meV": 73, "huang_rhys_factor": null, "classical_barrier_to_nonradiative_capture_eV": 0.3, "emission_peak_if_radiative_eV": 1.07, "emission_width_at_300_K_eV": 0.66}}, "ground_state": {"method": "r²SCAN", "program": "our DFT code", "energy_above_hull_meV_per_atom": 33, "magnetic_order": "none"}, "notes_on_the_results": {"notes": ["The perfect crystal gains by a distortion that a defect or a carrier set off in another calculation, so it is probably unstable at 0 K, and these numbers are for the undistorted form.", "Aligned by the mean electrostatic potential, HSE06's valence-band top lies 0.67 eV below r²SCAN's, and its conduction-band bottom 0.52 eV above r²SCAN's, whose gap is 2.80 eV with the supercell's settings. Unless it is said below, a deep level stays put while those edges move, so its depth changes by that edge's shift.", "The formation energies and levels are from single points in our DFT code with r²SCAN, at the same k-point, on the structures that VASP relaxed: the perfect cell's and the defect's at charges of +1, 0 and −1. The elements' energies are our DFT code's too, as the chemical potentials are. The structures, the spins, the orbitals that decide which states count and the relaxation that follows a capture are VASP's. So are r²SCAN's own gap and band edges above, and the energy by which the perfect crystal traps a carrier, which therefore compares only roughly with the energies here.", "At a charge of +1, it has 4 O at 1.61 to 1.81 Å, where V had 4 O at 1.66 to 1.90 Å. At a charge of 0, with one unpaired electron and 76% of the atoms' spin on one Cr, it has 4 O at 1.62 to 1.93 Å, where V had 4 O at 1.66 to 1.90 Å. At a charge of −1, with two unpaired electrons and 86% of the atoms' spin on one Cr, it has 5 O at 1.73 to 1.96 Å, where V had 5 O at 1.66 to 2.07 Å.", "These energies put the crystal 29 meV per atom above its competing phases of other formulas, which is within the functional's error, so it is taken as level with them, which narrows the chemical potentials' range or fixes them.", "At a charge of 0 the defect can capture a hole from the valence-band top, which frees 2.02 eV. The atoms then move, by 9.2 amu^½ Å in mass-weighted distance, and give 0.95 eV to phonons, so the emission peaks at 1.07 eV. Of that relaxation, 0.39 eV is the correction for the cell's size, mostly for the ions' polarisation beyond it. The motion and its forces are only those within the cell. By the forces that set off that motion, the phonons' mean energy is 73 meV, and so the Huang–Rhys factor is 13. That makes the band 0.62 eV wide at half its height in the cold, and 0.66 eV at 300 K. The two states' parabolas cross 0.30 eV up, which is the classical barrier to capture without light. Any error in HSE06's gap passes into these energies. Stiff modes rule the phonons' mean energy, and far softer ones the atoms' motion, so that Huang–Rhys factor can't be trusted. This isn't the light of a transition within Cr's own d or f shells, which wasn't calculated. The hole is taken from its band's edge, though by this method it first traps itself in this crystal, by 0.70 eV, which would lower the zero-phonon line by as much. In our tests in GaN, this method's emission peaks were 0.15 to 0.9 eV too low.", "O₂ is taken as no richer than at 1000 K and 1 bar, and all else is at 0 K. With the Fermi level less than 0.53 eV above the valence-band top its energy is below zero, so it would form until it had pushed the Fermi level back.", "The remaining notes are on the crystal's structure and ground state.", "The crystal lies 33 meV per atom above another structure of this formula, a measured one (COD 1540209) in space group Pnma."]}, "run_times": {"this_property": ["Our DFT code, r²SCAN single point (9 atoms, 100 k-points): 10 s on 4 vCPUs (Intel Xeon).", "Our DFT code, HSE06 single point with band energies (9 atoms, 100 k-points, bands at 2 k-points): 44 s on 16 vCPUs (AMD EPYC).", "Our DFT code, r²SCAN single point with band energies (9 atoms, 192 k-points, bands at 4 k-points): 12 s on 4 vCPUs (Intel Xeon).", "Our DFT code, r²SCAN DFPT Γ-point phonons, permittivity and Born charges with their ground state (9 atoms, 120 k-points, further k-points of its own for the field's response): 17 s on 16 vCPUs (AMD EPYC).", "pydefect, finite-size charge corrections, 16 runs: 2 to 3 s each on 4 vCPUs, summing to 34 s.", "Our DFT code, r²SCAN single point, 4 runs (72 atoms, 1 k-point): from 34 s to 67 s (spin-polarised, charged cell) on 4 vCPUs (Intel Xeon), summing to 3.3 min.", "Its runs, timed or not, include those on the perfect crystal, and any on an element, but not those behind its hull of competing phases."]}}